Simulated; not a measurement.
{"formula": "NiTcBr6", "space_group": "P-31m", "property": "band gap", "method": {"name": "HSE06, without phonons or spin–orbit coupling", "program": "dft", "known_error": "In our tests on 44 magnetic insulators of 3d metals, HSE06 missed the measured gap, mostly an edge of absorption, by 0.7 eV on average, and was usually too wide."}, "notes": ["Whether the gap is direct is judged in the zone of the magnetic cell, which is twice as large as the crystal's primitive cell and folds its bands.", "An atomic sphere holds only a third to three quarters of a 4d or 5d ion's spin.", "The remaining notes are on the crystal's structure and ground state.", "r²SCAN+U+rVV10 can choose the wrong magnetic order, or give one to a crystal that really has none."], "values": {"band_gap_eV": 2.46, "gap_type": "indirect, but nearly direct", "least_direct_gap_eV": 2.48, "sizes_of_the_largest_moments_within_atomic_spheres_μB": {"Tc": 2.26, "Ni": 1.59}}, "structure": {"cell": {"a": 6.456, "c": 6.178}, "sites": [["Ni", "1a", 0, 0, 0], ["Tc", "1b", 0, 0, 0.5], ["Br", "6k", 0.3108, 0, 0.254]], "relaxed_in": "r²SCAN+U+rVV10 (U = 2.4 eV on Ni)", "starting_structure": "a calculated one from the Alexandria database"}, "ground_state": {"method": "r²SCAN+U+rVV10", "program": "dft", "energy_above_hull_meV_per_atom": 19, "band_gap_eV": 1.58, "magnetic_order": "antiferromagnetic"}, "notes_on_the_results": {"notes": ["The remaining notes are on the crystal's structure and ground state.", "The crystal's relaxation began in space group C2/m with 8 atoms in the primitive cell, and ended within 0.03 Å of the higher symmetry of space group P-31m."]}, "run_times": {"this_property": ["HSE06 single point with band energies (16 atoms, 18 k-points, bands at 7 k-points, spin-polarised): 70 s on 16 vCPUs (Intel Xeon)."]}}